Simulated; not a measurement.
{"formula": "NaAl11O17", "space_group": "P6_3/mmc", "property": "relaxed structure and ground state", "method": {"name": "LDA", "program": "dft", "in_general": "The crystal is relaxed with density functional theory in a plane-wave PAW code, using LDA, the local density approximation, with spin. DFT starts from a learned potential's guess (PET-MAD or PET-OMat) where that lies near the starting structure, and from the starting structure too where the guess goes far. A few collinear magnetic orders are tried wherever a moment survives, and the relaxation keeps the starting symmetry unless such an order lowers it. All this is at 0 K, for perfectly ordered crystals, without zero-point energy, spin–orbit coupling, a Hubbard U or long-range dispersion forces.", "caveats": ["Its PAW files were made for PBE, and in tests two programs' LDA formation energies typically differed by 0.01 eV per atom, and by 0.02 in oxides.", "Real β-alumina has extra Na and O, disordered in its conducting planes. This is the ideal NaAl₁₁O₁₇."]}, "structure": {"cell": {"a": 5.559, "c": 22.407}, "sites": [["Na", "2c", "1/3", "2/3", 0.25], ["Al", "2a", 0, 0, 0], ["Al", "4f", "1/3", "2/3", 0.525], ["Al", "4f", "1/3", "2/3", 0.6753], ["Al", "12k", 0.1674, 0.3348, 0.1067], ["O", "2d", "1/3", "2/3", 0.75], ["O", "4e", 0, 0, 0.1416], ["O", "4f", "1/3", "2/3", 0.0553], ["O", "12k", 0.1569, 0.3138, 0.5499], ["O", "12k", 0.4966, 0.9932, 0.1459]], "relaxed_in": "LDA", "starting_structure": "a calculated one from the Materials Project", "before_relaxation": {"space_group": "P6_3/mmc", "cell": {"a": 5.591, "c": 22.546}, "sites": [["Na", "2c", "1/3", "2/3", 0.25], ["Al", "2a", 0, 0, 0], ["Al", "4f", "1/3", "2/3", 0.525], ["Al", "4f", "1/3", "2/3", 0.6754], ["Al", "12k", 0.1675, 0.335, 0.1068], ["O", "2d", "1/3", "2/3", 0.75], ["O", "4e", 0, 0, 0.1415], ["O", "4f", "1/3", "2/3", 0.0554], ["O", "12k", 0.1571, 0.3142, 0.5499], ["O", "12k", 0.4968, 0.9936, 0.1459]]}}, "values": {"volume_Å3_per_atom": 10.34, "density_g_per_cm3": 3.28, "formation_energy_eV_per_atom": -3.306, "band_gap_eV": 4.73, "least_direct_gap_eV": 4.73, "magnetic_order": "none"}, "notes_on_the_results": {"notes": ["Relaxed NaAl₁₁O₁₇: space group P6_3/mmc, 58 atoms in the primitive cell, 10.34 Å³ per atom, 3.28 g/cm³", "Neighbours: Na has 9 O (6 at 2.81 and 3 at 3.21 Å). Al1 and Al4 have 6 O at 1.79 to 2.02 Å [AlO₆ octahedron, uneven bonds, angles 81 to 101°]. Al2 has 4 O (3 at 1.79 and 1 at 1.80 Å) [AlO₄ tetrahedron]. Al3 has 4 O (1 at 1.67 and 3 at 1.77 Å) [AlO₄ tetrahedron]. O1 has 2 Al at 1.67 Å (180° apart) and 3 Na at 3.21 Å. O2 has 3 Al at 1.79 Å. O3 and O4 have 4 Al at 1.79 to 2.02 Å. O5 has 3 Al (1 at 1.77 and 2 at 1.81 Å) and 1 Na at 2.81 Å. The shortest Al–Al distance is 2.77 Å and Na–Al 3.59 Å.", "Formation energy: −3.306 eV per atom, from bcc Na (space group Im-3m), fcc Al (space group Fm-3m) and O₂ molecules.", "Magnetism: no moments survive from a start with parallel spins.", "Band gap (LDA): 4.73 eV, direct, at Γ."]}, "run_times": {"this_calculation": ["The learned potential PET-MAD, first guess at the structure, which DFT may not use (58 atoms): 25 s on 4 vCPUs (AMD EPYC).", "LDA single point (58 atoms, 16 k-points, spin-polarised): 29 s on 4 vCPUs (Intel Xeon).", "LDA relaxation, 2 runs (58 atoms): 9 s (16 k-points, 7 steps) and 9 s (98 k-points, 2 steps) on 16 vCPUs.", "LDA single point with band energies (58 atoms, 16 k-points, bands at 24 k-points): 26 s on 16 vCPUs (Intel Xeon).", "LDA single point with band energies (58 atoms, 16 k-points, bands at 3 k-points): 20 s on 4 vCPUs (Intel Xeon).", "Together these used 17 vCPU-minutes."]}}